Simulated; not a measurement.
{"formula": "Na3PS4", "space_group": "P-42_1c", "property": "the electronic and static permittivities, Born charges and optical vibrations at Γ", "method": {"name": "a repeat of the dielectric response, starting from the crystal as relaxed in r²SCAN", "program": "VASP 6.6.1", "run_in": "r²SCAN", "the_first_calculation_was_run_in": "r²SCAN", "as_run": ["VASP calculated the response to a field from finite fields, and the vibrations at Γ from displacements in r²SCAN, for the crystal as our DFT code relaxed it."], "by_quantity": ["birefringence: r²SCAN, of the electrons alone, at long wavelengths; in size", "refractive index: r²SCAN, of the electrons alone, at long wavelengths"], "the_first_calculation_in_general": "Perturbation theory gives the electronic permittivity and, except in most magnets, the Born charges. Where it can't take the ground state's functional, another stands in. Harmonic vibrations give the ions' part. Against measurements, r²SCAN's electronic permittivity was typically 5% off (HSE06's 2%), at worst 31% high or 66% low, and the top frequency 3%. Across 120 crystals, r²SCAN's static permittivity was typically 4% off below 20, and 21% above. Our DFT code gives the electrons' response and force constants. A repeat uses VASP. Our own scripts take slopes where runs give only forces or Berry phases, impose symmetry and sum rules, find the modes, and apply Gonze and Lee's formulas.", "caveats": ["VASP's response to a field is on a fixed k-mesh, and unlike our DFT code's has no test of its own error."]}, "notes": ["VASP calculated the response to a field from finite fields, and the vibrations at Γ from displacements in r²SCAN, for the crystal as our DFT code relaxed it.", "VASP's response to a field is on a fixed k-mesh, and unlike our DFT code's has no test of its own error. We set its finite fields up to 2.5 times as strong as those from which VASP warns of tunnelling."], "structure": {"cell": {"a": 6.925, "c": 7.114}, "sites": [["Na", "2a", 0, 0, 0], ["Na", "4d", 0, 0.5, 0.0844], ["P", "2b", 0, 0, 0.5], ["S", "8e", 0.151, 0.1914, 0.3349]], "relaxed_in": "r²SCAN", "starting_structure": "a measured one from the Crystallography Open Database"}, "values": {"electronic_permittivity": 3.85, "static_permittivity": 9.6, "refractive_index": 1.961, "birefringence": 0.012, "lowest_optical_vibration_at_Γ_in_cm⁻¹": 27, "highest_vibration_at_Γ_without_the_longitudinal_shift_in_cm⁻¹": 556, "highest_vibration_at_Γ_with_the_longitudinal_shift_in_cm⁻¹": 558}, "notes_on_the_results": {"notes": ["Electronic permittivity ε∞, with the ions held: 3.86 in the plane of a and b and 3.81 along c, with a mean of 3.85. Well below the gap and above the vibrations, the mean gives a refractive index of 1.961, and the birefringence is 0.012, with the lower index for a field along c.", "Born charges in e, as means over directions: Na1 +1.22 (principal values +1.12, +1.12 and +1.44), Na2 +1.15 (principal values +1.04, +1.06 and +1.36), P +2.75, S −1.57 (principal values −2.25, −1.25 and −1.21).", "Static permittivity, with the ions free and the cell held: 9.99 in the plane of a and b and 8.72 along c, with a mean of 9.57. Of the 5.72 that the ions add to the mean, 1.88 comes from the vibration at 77 cm⁻¹ (kinetic energy 75% Na and 21% S), 0.85 from that at 95 cm⁻¹ (84% Na and 12% S) and 0.65 from that at 98 cm⁻¹ (58% S, 31% Na and 11% P). The lowest vibration that adds 0.1 or more is at 27 cm⁻¹ (66% Na and 33% S), and adds 0.13. The polar vibrations' mean frequency, weighted by what each adds and taken over inverse squares, is 89 cm⁻¹.", "Optical vibrations at Γ, without the longitudinal shift, run from 27 to 556 cm⁻¹, and number 45. The lowest one's kinetic energy is 66% Na and 33% S, and the highest one's 66% P and 33% S. With the field that a long polar wave brings, the highest frequency in any direction is 558 cm⁻¹."]}, "run_times": {"this_calculation": ["VASP, r²SCAN finite-field permittivity and Born charges with their ground state (16 atoms, 4×4×4 k-mesh): 42 min on 16 vCPUs (Intel Xeon).", "VASP, r²SCAN forces in one displaced cell for Γ phonons, 18 runs (16 atoms, 48 k-points): 92 s to 3.9 min each on 16 vCPUs, summing to 38 min.", "Together these used 21 vCPU-hours."]}}